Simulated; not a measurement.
{"fragment": "SiH3", "formula": "SiH3", "covered_by": "N(CH3)2*, 6 in the cell, or 3.9 a nm²", "face": "NbSi₂(10-12)", "about": "Part of a network of reactions for the thermal atomic layer deposition of NbSi2 on itself. The slab was cut from the crystal at rev-vdW-DF2's lattice (a = 4.810, c = 6.607 Å), and is 7.6 Å thick, with its lowest 52% of atoms held and Si outermost. In rev-vdW-DF2 it had the lowest surface energy, by only 1 to 3%, of 24 endings of 6 low-index faces that aren't polar, each in its smallest cell, at chemical potentials midway between those of the film's equilibria with its two neighbouring solids. In rev-vdW-DF2's tests of this slab with Cl, CO and an adatom, a finer k-mesh than the energies' moved an energy of adsorption by up to 0.006 eV (0.5%), a wider cell (where the site was the same) by 0.01 eV (1.0%), and more held layers by 0.03 eV (2.5%), where the percentages are of those energies' mean size.", "method": "Plane-wave PAW DFT in our DFT code. rev-vdW-DF2 made the structures and vibrations, from starts that learned potentials proposed, and r²SCAN+rVV10, optB88-vdW and RPBE are single points on those structures. optB88-vdW is close kin to rev-vdW-DF2, so their agreement shows little. RPBE has no dispersion, so it binds large fragments too weakly, to the slab and to each other. A star marks what is adsorbed. Energies are electronic, with no zero-point energy unless they say so. PET-MAD ran with D3 dispersion. The slab is Nb27Si60, with its lowest 45 atoms held, in a cell of 1.53 nm² by 25 Å, with a dipole correction. Its k-mesh is 2×2 shifted for structures and 3×3 shifted for energies, which are extrapolated from a Gaussian smearing of 0.2 eV. Each energy had a search for lower electronic states. rev-vdW-DF2's also tested for a magnet, and the other methods have spin only where it found one. In a bond or a structure the slab's atoms are marked (s) and the layer's (l), and z is from the slab's highest atom under the layer alone. Atoms count as bonded within 1.22 times the sum of their covalent radii plus 0.1 Å, and hollows of different stacking aren't told apart. Wavenumbers are with the slab held still, so by the reduced mass the stretch of a bond to one of its atoms is too low, by up to about half where that atom is much the lighter. The layer is held still too, so the stretch of a heavy atom's bond to one of its light atoms can be several times too low. The layer's copies are spectators, and whatever the equation names is added to them. Every structure has that same count, which stay whole on the slab but are arranged anew, and its energy is taken against the layer alone, as its own search arranged it, which needn't be the lowest way. What is added can squeeze the spectators into the rest of a small cell, which can cost more than on a wide face at this coverage. Only a metal atom that is added, bare or in a complex, may bond to spectators, and not if one of its ligands is their like. Any other bond to one counts as another species, and so as another step. Whether such a layer would form, or last at a process's temperature, isn't tested here.", "the_layer_alone_in_rev-vdW-DF2": {"copies_by_their_bonds": {"N to 1 Nb and 1 Si": 3, "N to 1 Si": 3}}, "known_errors": ["Against 9 binding energies of H, O and small molecules on Ru, Rh and Ir, derived from measurements, the mean absolute error was 0.33 eV (29% of the mean size) in rev-vdW-DF2, 0.49 (43%) in r²SCAN+rVV10, 0.33 (29%) in optB88-vdW and 0.29 (25%) in RPBE. In rev-vdW-DF2, all of them were too strong. RPBE's error is mostly that of NH₃ and two alkanes, which it binds too weakly or not at all. In rev-vdW-DF2, 7 differences between them of over 0.2 eV (0.61 on average) were 25% off, and 100% had the right sign. So rev-vdW-DF2 missed our pass mark (0.2 eV and 25%, with differences under 50% off and 85% right in sign). Trends between faces are barely tested. No measured case had a halogen, a precursor or a large ligand, or was on Mo or a compound.", "That check is of clean faces. Among spectators only two values were checked, water's binding among O on Ru and CO's barrier to burning among O on Rh (with 0.44 of a layer, against the measured 0.5), and the mean absolute error was 0.18 eV (20% of the mean size) in rev-vdW-DF2, 0.33 (37%) in r²SCAN+rVV10, 0.18 (21%) in optB88-vdW and 0.27 (30%) in RPBE. These are too few for a pass.", "A lower arrangement may exist. A fragment that is no step's reactant has seldom had such a start.", "Of 161 random states and tops on covered faces, a search twice as long from another seed found one lower by over 0.1 eV for 29 (18%), by 1.12 eV at most, and only a higher one for 25. It found one for 1 of the 2 that had none.", "In 14 random cases with no spin in the narrower cells, VASP's r²SCAN+rVV10 gave the saddles' heights over their two ends within 0.008 eV of this program's on average (1.0% of their mean size), and 0.04 eV at worst."], "search": "The learned potential PET-MAD relaxed 62 starts, and then 32 changes to the lowest. Some were set aside, as it broke up (1 start). Another learned potential relaxed the lowest again. DFT relaxed 5 of the proposed structures.", "reaction": "SiH4(g) → SiH3* + 0.5 H2(g)", "its_energy_eV": {"covered": {"rev-vdW-DF2": -0.45, "r²SCAN+rVV10": -0.49, "optB88-vdW": -0.39, "RPBE": 0.44, "range": "0.93 eV, 210% of their mean size (0.10 eV without RPBE)", "signs": "differ, but only by RPBE's"}, "clean": {"rev-vdW-DF2": -0.91, "r²SCAN+rVV10": -0.98, "optB88-vdW": -0.85, "RPBE": -0.4}}, "rise_from_the_clean_face_eV": {"rev-vdW-DF2": 0.46, "r²SCAN+rVV10": 0.49, "optB88-vdW": 0.46, "RPBE": 0.84, "range": "0.38 eV, 68% of their mean size (0.03 eV without RPBE)", "signs": "agree"}, "in_rev-vdW-DF2": {"bonded": "Si to 1 Nb and 1 Si; H to 1 Nb", "bonded_on_the_clean_face": "Si to 1 Nb and 1 Si; H to 1 Nb", "bonds_to_the_slab_Å": {"Si1–Si(s)": [2.34], "Si1–Nb(s)": [2.78], "H3–Nb(s)": [1.97]}, "own_bonds_Å": {"Si1–H2": 1.49, "Si1–H3": 1.58, "Si1–H4": 1.5}, "bader_charge_e": -0.3, "bader_charges_e": {"Si1": 1.64, "H2": -0.64, "H3": -0.65, "H4": -0.65}, "work_function_eV": {"the_layer_alone": 3.46, "with_it": 3.47}, "wavenumbers_cm-1": "137 198 292 370 466 602 695 903 1291 1611 2130 2196", "to_the_nearest_spectators_Å": ["H3–H(l) 1.87", "H2–C(l) 2.59", "Si1–H(l) 2.61"], "structure_Å": "Si1 0.00 0.00 1.03; H2 -1.35 0.43 1.47; H3 -0.34 -1.44 0.49; H4 0.78 -0.35 2.26; Nb(s) 0.23 -1.34 -1.39; Si(s) 1.08 1.22 -0.65; H(l) -0.75 -3.02 1.40; C(l) -3.47 1.44 2.58; H(l) 0.15 2.55 1.55"}, "run_times": ["a search for a fragment's layers with the learned potential PET-MAD (195 atoms): 8,173 s on 16 vCPUs (AMD EPYC).", "anneals by molecular dynamics, and relaxations with a learned potential, and not DFT (141 atoms): 118 s on one shared H100.", "relaxations with a learned potential, and not DFT, 2 runs (141 to 145 atoms): 2 s each on one shared H100.", "rev-vdW-DF2 relaxation of a slab in our DFT code, 10 runs (141 to 145 atoms): 112 to 522 s each on 16 vCPUs (AMD EPYC, Intel Xeon).", "rev-vdW-DF2 single point on a slab in our DFT code, with a search for lower electronic states, 3 runs (141 to 145 atoms): 25 to 388 s each on 16 vCPUs (AMD EPYC).", "a search for a fragment's poses with the learned potential PET-MAD (91 atoms): 97 s on 16 vCPUs (AMD EPYC).", "a search for a fragment's poses among spectators with the learned potential PET-MAD (145 atoms): 658 s on 16 vCPUs (AMD EPYC).", "r²SCAN+rVV10 single point on a slab in our DFT code, with a search for lower electronic states, 2 runs (141 to 145 atoms): 207 to 517 s each on 16 vCPUs (AMD EPYC, Intel Xeon).", "optB88-vdW single point on a slab in our DFT code, with a search for lower electronic states, 2 runs (141 to 145 atoms): 76 to 125 s each on 16 vCPUs (AMD EPYC, Intel Xeon).", "RPBE single point on a slab in our DFT code, with a search for lower electronic states, 2 runs (141 to 145 atoms): 39 to 77 s each on 16 vCPUs (AMD EPYC).", "rev-vdW-DF2 force constants of an adsorbate by finite differences in our DFT code (145 atoms): 305 s on 16 vCPUs (AMD EPYC)."]}